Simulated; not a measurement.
{"formula": "CuFe2Cl8", "space_group": "C2/m", "property": "band gap", "method": {"name": "HSE06, without phonons or spin–orbit coupling", "program": "dft", "known_error": "In our tests on 44 magnetic insulators of 3d metals, HSE06 missed the measured gap, mostly an edge of absorption, by 0.7 eV on average, and was usually too wide."}, "notes": ["Whether the gap is direct is judged in the zone of the magnetic cell, which is twice as large as the crystal's primitive cell and folds its bands.", "HSE06 can hold up moments and open a false gap in a compound that is really a metal, as many with one d electron or a mixed valence are.", "The remaining notes are on the crystal's structure and ground state.", "r²SCAN binds monovalent Cu in halides too weakly against divalent Cu and the metal, by 0.3 to 0.5 eV for each Cu atom in our tests against measurement. So it makes the real CuCl, CuBr and CuI unstable, and halides with less Cu too stable.", "r²SCAN+U+rVV10 can choose the wrong magnetic order, or give one to a crystal that really has none."], "caution": "The crystal's structure or ground state is in some doubt; see the notes after the results.", "values": {"band_gap_eV": 2.39, "gap_type": "indirect", "least_direct_gap_eV": 2.44, "sizes_of_the_largest_moments_within_atomic_spheres_μB": {"Fe": 3.88, "Cu": 0.67, "Cl": 0.19}}, "structure": {"cell": {"a": 12.431, "b": 7.392, "c": 5.943, "beta": 96.36}, "sites": [["Cu", "2a", 0, 0, 0], ["Fe", "4i", 0.1709, 0, 0.624], ["Cl", "4i", 0.1568, 0, 0.2404], ["Cl", "4i", 0.3422, 0, 0.7216], ["Cl", "8j", 0.0862, 0.2316, 0.7647]], "relaxed_in": "r²SCAN+U+rVV10 (U = 2.5 eV on Fe)", "starting_structure": "a calculated one from the Alexandria database"}, "ground_state": {"method": "r²SCAN+U+rVV10", "program": "dft", "energy_above_hull_meV_per_atom": 88, "band_gap_eV": 0.56, "magnetic_order": "antiferromagnetic"}, "notes_on_the_results": {"notes": ["The remaining notes are on the crystal's structure and ground state.", "The crystal's relaxation moved far from the starting structure.", "Started from a learned potential's guess instead, DFT relaxes the crystal into another form, with space group C2/m and 25.37 Å³ per atom, which is 19 meV per atom lower.", "Another structure of this formula, one from Alexandria in space group C2/m too but with its atoms arranged differently, lies 19 meV per atom below the crystal."]}, "run_times": {"this_property": ["HSE06 single point with band energies (22 atoms, 18 k-points, bands at 6 k-points, spin-polarised): 53 s on 16 vCPUs (AMD EPYC)."]}}